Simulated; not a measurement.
{"formula": "MgSO4", "space_group": "Cmcm", "property": "point defect", "of": {"defect": "interstitial Li"}, "method": {"name": "r²SCAN supercell at one k-point, searched from several starting structures in PBEsol, corrected for its size, and set against HSE06's band edges", "program": "VASP 6.6.1, with our DFT code for the band edges and the permittivity, and pydefect 0.10.1 for the correction", "known_error": "This sort of defect wasn't checked systematically, but donors' levels deeper than 0.1 eV were 0.4 eV from measured ones on average, and anion vacancies' 0.6 eV; formation energies were 0.5 eV off for Schottky and Frenkel pairs, nearly all in halides, and a like calculation of neutral oxygen vacancies was 0.8 eV off."}, "notes": ["Charges from +1 to −1 were calculated, in a supercell of 96 atoms whose images lie 10.4 Å apart. There, at one mean-value k-point, away from Γ, VASP relaxed seven defect structures with PBEsol, and then, with r²SCAN, the best at each charge that the defect held. A relaxation stops, often at its first step in the second functional, once it is predicted to gain under 4 meV more in the first or 8 meV in the second, and that gain is counted. One that runs out of steps may have up to 50 meV left. The size correction (after Kumagai and Oba) uses a static permittivity of 5.0 to 8.6 by axis.", "Only its likeliest places were calculated, so a lower one may have been missed. Only the nearest neighbours are listed, so longer bonds may be left out. HSE06 often makes so wide a gap too narrow, by a few tenths of an eV or, in the widest, by over 2 eV, so levels may lie further from one edge or both than is given, and one just inside the true gap may be missed. The edges' error also passes into the formation energies of charged states, and of those with a shallow or localised carrier.", "The remaining notes are on the crystal's structure and ground state.", "The gap in r²SCAN is typically 20 to 30% too narrow, by our tests."], "caution": "Some of these results are doubtful; see the notes after them.", "structure": {"cell": {"a": 5.184, "b": 7.899, "c": 6.464}, "sites": [["Mg", "4a", 0, 0, 0], ["S", "4c", 0, 0.351, 0.25], ["O", "8f", 0, 0.2493, 0.0621], ["O", "8g", 0.2346, 0.4622, 0.25]], "relaxed_in": "r²SCAN", "starting_structure": "a measured one from the Crystallography Open Database"}, "values": {"host_band_gap_eV": 7.79, "stable_charges": [1], "further_charges_may_be_stable": true, "transition_levels": [], "formation_energy_with_fermi_level_at_valence_band_top_eV": {"+1": -2.87}, "formation_energy_with_fermi_level_in_mid_gap_eV": 1.02, "growth_for_these_energies": {"favours_the_defect": "most", "chemical_potentials_from_elements_at_0_K_eV": {"Li": -2.67}, "in_equilibrium_with": ["elemental S", "solid MgO from the Materials Project", "solid Li₂Mg₂(SO₄)₃ from the Materials Project"]}}, "ground_state": {"method": "r²SCAN", "program": "our DFT code", "energy_above_hull_meV_per_atom": 0, "magnetic_order": "none"}, "notes_on_the_results": {"notes": ["Aligned by the mean electrostatic potential, HSE06's valence-band top lies 0.87 eV below r²SCAN's, and its conduction-band bottom 0.38 eV above r²SCAN's, whose gap is 6.53 eV with the supercell's settings. Unless it is said below, a deep level stays put while those edges move, so its depth changes by that edge's shift.", "At a charge of +1, it has 4 O at 2.00 to 2.11 Å. At a charge of −1, it has 3 O at 1.74 to 2.09 Å, and 2 O atoms have moved 0.7 to 0.8 Å off their sites.", "From its element at 0 K, whatever else that would form, it costs 2.67 eV less.", "The following capture's numbers are only for information, and aren't settled, since the energy of one of its two charges isn't. At a charge of −1 the defect can capture a hole from the valence-band top, which frees 5.33 eV. The atoms then move, by 3.2 amu^½ Å in mass-weighted distance, and give 1.77 eV to phonons, so the emission peaks at 3.56 eV. Of that relaxation, 0.44 eV is the correction for the cell's size, mostly for the ions' polarisation beyond it. The motion and its forces are only those within the cell. By the forces that set off that motion, the phonons' mean energy is 66 meV, and so the Huang–Rhys factor is 27. That makes the band 0.81 eV wide at half its height in the cold, and 0.87 eV at 300 K. The two states' parabolas cross 1.8 eV up, which is the classical barrier to capture without light. Any error in HSE06's gap passes into these energies. This capture is at the level (0/−1), 5.33 eV above the valence-band top and 2.46 eV below the conduction-band bottom. That isn't among the levels above, since the state at a charge of 0 misses being stable by 0.47 eV where it comes nearest. In that state, with one unpaired electron and 73% of the atoms' spin on one O and one S, it has 4 O at 1.85 to 2.06 Å.", "At a charge of −1 the defect has more electrons than its kind usually holds. The extra electrons may be trapped on the host's atoms beside it, and no run shows whether they would be lower if trapped far away.", "A charge more negative than 0 would be unusual for this defect, and isn't counted. Whether a charge more negative than +1 is stable isn't known, since that turns on an energy that this method can't give.", "These numbers aren't settled, and are only for information. With the Fermi level at the valence-band top, the formation energy came out at 3.40 eV at a charge of 0 and 8.73 eV at −1. Counted from the valence-band top, the runs put the level (+1/−1) at 5.80 eV.", "O₂ is taken as no richer than at 1000 K and 1 bar, and all else is at 0 K. With the Fermi level less than 2.87 eV above the valence-band top its energy is below zero, so it would form until it had pushed the Fermi level back."]}, "run_times": {"this_property": ["Our DFT code, r²SCAN single point (12 atoms, 72 k-points): 6 s on 4 vCPUs (AMD EPYC).", "Our DFT code, HSE06 single point with band energies (12 atoms, 48 k-points, bands at 1 k-point): 16 s on 16 vCPUs (AMD EPYC).", "Our DFT code, r²SCAN single point with band energies (12 atoms, 180 k-points, bands at 4 k-points): 10 s on 4 vCPUs (AMD EPYC).", "Our DFT code, r²SCAN DFPT Γ-point phonons, permittivity and Born charges with their ground state (12 atoms, 72 k-points, further k-points of its own for the field's response): 17 s on 16 vCPUs (AMD EPYC).", "pydefect, finite-size charge corrections, 8 runs: 2 to 4 s each on 4 vCPUs, summing to 24 s.", "Its runs, timed or not, include those on the perfect crystal, and any on an element, but not those behind its hull of competing phases."]}}